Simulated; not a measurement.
{"formula": "C8H20Br2CoO6", "space_group": "P-1", "property": "electric field gradients and quadrupole couplings", "method": {"name": "r²SCAN+rVV10", "program": "dft", "known_error": "In our tests on 74 crystals, none a known magnet or with a U, 83 quadrupole couplings lay typically 10% from the measured ones, but small ones can be far off, and in four salts with nearly degenerate d orbitals Fe's Mössbauer splittings were mostly 1.6 to 3 times too large."}, "notes": ["The gradients are for atoms at rest. Vzz is the tensor's principal value of largest size. A coupling is the size of eQVzz/h, for the isotope's tabulated quadrupole moment Q (Stone, IAEA, INDC(NDS)-0833, 2021). A site's number counts its element's sites in the structure's order.", "The gradients are those of the magnetic state, whose order, uneven filling of the orbitals or slight distortion can give a site a gradient or an asymmetry that the structure's symmetry forbids. Where it makes a site's atoms differ, the largest is given. An NQR line leaves out the hyperfine field of that order, which would split it.", "Our tests had no ²H. Where water or a CH₃, NH₃ or NH₄ group turns, a measured coupling is an average, and can be far smaller.", "The remaining notes are on the crystal's structure and ground state.", "Without a U, the gap in r²SCAN+rVV10 of a compound with moments on an open d shell can be several times too narrow.", "r²SCAN+rVV10 can choose the wrong magnetic order, or give one to a crystal that really has none."], "caution": "Some of these results are doubtful; see the notes after them.", "values": {"sites": {"Co": {"Vzz_1e21_V_per_m2": 10.2, "asymmetry": 0.28, "isotope": "59Co", "quadrupole_coupling_size_MHz": 103, "highest_NQR_line_MHz": 22.0}, "H1": {"Vzz_1e21_V_per_m2": 2.64, "asymmetry": 0.07, "isotope": "2H", "quadrupole_coupling_size_MHz": 0.183, "highest_NQR_line_MHz": 0.14}, "H2": {"Vzz_1e21_V_per_m2": 2.59, "asymmetry": 0.07, "isotope": "2H", "quadrupole_coupling_size_MHz": 0.179, "highest_NQR_line_MHz": 0.138}, "H3": {"Vzz_1e21_V_per_m2": 2.62, "asymmetry": 0.08, "isotope": "2H", "quadrupole_coupling_size_MHz": 0.181, "highest_NQR_line_MHz": 0.139}, "H4": {"Vzz_1e21_V_per_m2": 3.2, "asymmetry": 0.13, "isotope": "2H", "quadrupole_coupling_size_MHz": 0.221, "highest_NQR_line_MHz": 0.173}, "H5": {"Vzz_1e21_V_per_m2": 2.56, "asymmetry": 0.07, "isotope": "2H", "quadrupole_coupling_size_MHz": 0.177, "highest_NQR_line_MHz": 0.136}, "H6": {"Vzz_1e21_V_per_m2": 2.56, "asymmetry": 0.08, "isotope": "2H", "quadrupole_coupling_size_MHz": 0.177, "highest_NQR_line_MHz": 0.136}, "H7": {"Vzz_1e21_V_per_m2": 2.68, "asymmetry": 0.06, "isotope": "2H", "quadrupole_coupling_size_MHz": 0.185, "highest_NQR_line_MHz": 0.142}, "H8": {"Vzz_1e21_V_per_m2": 2.61, "asymmetry": 0.09, "isotope": "2H", "quadrupole_coupling_size_MHz": 0.18, "highest_NQR_line_MHz": 0.139}, "H9": {"Vzz_1e21_V_per_m2": 3.52, "asymmetry": 0.12, "isotope": "2H", "quadrupole_coupling_size_MHz": 0.243, "highest_NQR_line_MHz": 0.19}, "H10": {"Vzz_1e21_V_per_m2": 2.73, "asymmetry": 0.09, "isotope": "2H", "quadrupole_coupling_size_MHz": 0.188, "highest_NQR_line_MHz": 0.146}, "C1": {"Vzz_1e21_V_per_m2": 4.55, "asymmetry": 0.23}, "C2": {"Vzz_1e21_V_per_m2": 4.13, "asymmetry": 0.2}, "C3": {"Vzz_1e21_V_per_m2": 4.11, "asymmetry": 0.19}, "C4": {"Vzz_1e21_V_per_m2": 4.33, "asymmetry": 0.14}, "O1": {"Vzz_1e21_V_per_m2": -18.4, "asymmetry": 0.83, "isotope": "17O", "quadrupole_coupling_size_MHz": 11.4, "highest_NQR_line_MHz": 3.1}, "O2": {"Vzz_1e21_V_per_m2": -13.4, "asymmetry": 0.67, "isotope": "17O", "quadrupole_coupling_size_MHz": 8.29, "highest_NQR_line_MHz": 2.32}, "O3": {"Vzz_1e21_V_per_m2": -19.0, "asymmetry": 0.67, "isotope": "17O", "quadrupole_coupling_size_MHz": 11.7, "highest_NQR_line_MHz": 3.28}, "Br": {"Vzz_1e21_V_per_m2": 12.8, "asymmetry": 0.55, "Vzz_axis": "at 78° to the line to its nearest atom, an H", "isotope": "79Br", "quadrupole_coupling_size_MHz": 95.4, "highest_NQR_line_MHz": 50.0}}}, "structure": {"cell": {"a": 5.716, "b": 6.86, "c": 10.062, "alpha": 99.77, "beta": 102.04, "gamma": 111.76}, "sites": [["Co", "1a", 0, 0, 0], ["H", "2i", 0.1609, 0.2516, 0.7913], ["H", "2i", 0.1609, 0.4851, 0.9023], ["H", "2i", 0.2343, 0.6306, 0.3586], ["H", "2i", 0.2665, 0.9549, 0.2347], ["H", "2i", 0.2637, 0.7418, 0.5379], ["H", "2i", 0.3023, 0.1053, 0.6065], ["H", "2i", 0.3024, 0.2507, 0.4748], ["H", "2i", 0.3539, 0.5693, 0.1493], ["H", "2i", 0.4533, 1.0007, 0.1381], ["H", "2i", 0.4921, 0.3969, 0.2153], ["C", "2i", 0.2729, 0.3886, 0.8852], ["C", "2i", 0.332, 0.7779, 0.447], ["C", "2i", 0.3713, 0.1373, 0.5151], ["C", "2i", 0.4645, 0.4722, 0.1297], ["O", "2i", 0.2495, 0.9374, 0.4042], ["O", "2i", 0.2673, 0.9366, 0.1356], ["O", "2i", 0.3109, 0.2977, 0.0028], ["Br", "2i", 0.0981, 0.817, 0.7875]], "relaxed_in": "r²SCAN+rVV10", "starting_structure": "a measured one from the Crystallography Open Database"}, "ground_state": {"method": "r²SCAN+rVV10", "program": "dft", "energy_above_hull_meV_per_atom": 161, "magnetic_order": "ferromagnetic", "kind_of_order_is_decided_in_this_method": false}, "notes_on_the_results": {"notes": ["By Löwdin's projections, Br's p orbital along the axis of Vzz holds 1.82 electrons, and the two across it 1.91 each on average. These counts move charge from anions to cations, so they compare only between sites with like neighbours, and to about 0.03 electron. In our tests an imbalance of under 0.2 electron followed the gradient poorly.", "Where the asymmetry is near 1, Vzz's sign and axis say little.", "The remaining notes are on the crystal's structure and ground state.", "The magnetic order is undecided, since the lowest states are too close to rank with confidence."]}, "run_times": {"this_property": ["r²SCAN+rVV10 single point with electric field gradients (37 atoms, 140 k-points, spin-polarised): 61 s on 16 vCPUs (AMD EPYC).", "r²SCAN+rVV10 single point (37 atoms, 140 k-points, spin-polarised): 77 s on 16 vCPUs (AMD EPYC).", "Together these used 37 vCPU-minutes."]}}